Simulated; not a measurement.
{"formula": "Rb2CaMnF6", "space_group": "Fm-3m", "property": "lattice thermal conductivity", "of": {"temperature_K": 600}, "method": {"name": "the phonons' Boltzmann equation with three-phonon, four-phonon and isotope scattering but none by spins, and wave-like tunnelling between branches, on forces from r²SCAN+U", "program": "The DFT code, phono3py 4.13 and FourPhonon 1.3, with our own scripts for the force constants", "known_error": "In our tests near 300 K, some in PBEsol, crystals that were too anharmonic for this method or had imaginary modes came out at 0.3 to 4 times the measured value."}, "notes": ["The crystal is taken as perfectly ordered, and any mixing of its elements on one kind of site, as in a solid solution, would usually lower the conductivity, and greatly if their masses differ widely.", "The forces are those of the ferromagnetic state that was calculated, at 0 K. Heat that the spins carry is left out, and so is their scattering of phonons. That scattering would lower the lattice's part, above all where the spins are disordered. In our test at 300 K, MnF₂, MnO and MnTe, and NiO and Fe₂O₃ with a U, came out at 0.7 to 1.4 times their measured conductivities, but Cr₂O₃ at 3.4 times.", "Wavevectors q are in the reciprocal axes of the conventional cell.", "The remaining notes are on the crystal's structure and ground state.", "In our tests on five chlorides and bromides, the gap in r²SCAN with a U was up to 1.5 eV too narrow. We have tested no fluoride, whose gap may be several eV too narrow.", "r²SCAN+U can choose the wrong magnetic order, or give one to a crystal that really has none."], "caution": "Some of these results are doubtful; see the notes after them.", "values": {"conductivity_W_per_m_K": null}, "structure": {"cell": {"a": 8.684}, "sites": [["Rb", "8c", 0.25, 0.25, 0.25], ["Ca", "4a", 0, 0, 0], ["Mn", "4b", 0.5, 0.5, 0.5], ["F", "24e", 0.2564, 0, 0]], "relaxed_in": "r²SCAN+U (U = 1.7 eV on Mn)", "starting_structure": "a calculated one from the Alexandria database"}, "ground_state": {"method": "r²SCAN+U", "program": "dft", "energy_above_hull_meV_per_atom": 0, "magnetic_order": "ferromagnetic", "kind_of_order_is_decided_in_this_method": false}, "notes_on_the_results": {"notes": ["The conductivity isn't settled, since in displacements as large as thermal motion's at 600 K the cubic forces are 33.5% of the harmonic ones, and we trust force constants of the lattice at rest only up to 30%. The fitted force constants give no imaginary phonon.", "Its phonons' widths are on average 35.7% of their frequencies, counting none as over 100%, where we trust this perturbation theory only up to 8%. Without four-phonon scattering, whose calculated rates are unsure once they are so high, the mean width would be 12.2%. The solution itself came to 0.89 W/(m K), as a mean over directions. That and the figures below may be far off, and count as no values. In our tests, crystals that were too anharmonic mostly came out at 0.4 to 0.9 times their measured conductivities, but CuI at 4 times. The force constants were fitted to the forces in 52 randomly displaced supercells, with Born charges found by perturbation theory with PBEsol+U, on the crystal as relaxed in that, with a U of 3.9 eV on Mn.", "The heat capacity is 2.47 MJ/(m³ K). In displacements as large as classical thermal motion's, the cubic forces are 33% of the harmonic ones. The strongest bonds set that figure, which says little of a loosely held atom. Over all the modes, most of which carry little heat, the phonons' widths are on average 35.7% of their frequencies, and would be 12.2% without four-phonon scattering. Four-phonon collisions make 44% of the scattering of those that carry the heat.", "Half of the heat is carried by phonons below 182 cm⁻¹, and nine tenths below 290, in a spectrum that reaches 498. Half is carried by free paths of over 0.61 nm, in modes that hold 6.4% of the heat capacity. Half is carried by phonons that are faster than 2.5 km/s, and half by those that live longer than 0.21 ps. These medians follow whichever modes still carry the heat, so more scattering can raise them.", "By frequency, in steps of 50 cm⁻¹ from zero, the shares of the heat are 24, 11, 8, 16, 18, 15, 3 and 4%, with 2% above 400. By branch, counted from the lowest at each wavevector, the first 6 carry 13, 13, 2, 2, 1 and 1%, and the other 24 together 69%.", "These are the 8 modes with the largest shares of the heat on this mesh of 729 wavevectors, each with its number of equivalent wavevectors, its frequency, speed and lifetime, and their joint share: branch 2 at q = (1/9, 1/9, 1/9), ×8, 22 cm⁻¹, 2.9 km/s, 4.2 ps, 4.0%; branch 1 at q = (1/9, 1/9, 1/9), ×8, 22 cm⁻¹, 2.9 km/s, 4.2 ps, 4.0%; branch 2 at q = (1/3, 1/9, 1/9), ×24, 38 cm⁻¹, 2.5 km/s, 1.6 ps, 2.4%; branch 1 at q = (2/9, 0, 0), ×6, 21 cm⁻¹, 2.4 km/s, 3.6 ps, 1.7%; branch 2 at q = (2/9, 0, 0), ×6, 21 cm⁻¹, 2.4 km/s, 3.6 ps, 1.7%; branch 1 at q = (1/3, 1/9, 1/9), ×24, 36 cm⁻¹, 2.3 km/s, 1.2 ps, 1.7%; branch 22 at q = (7/9, 5/9, 1/9), ×48, 238 cm⁻¹, 3.7 km/s, 0.28 ps, 1.6%; branch 22 at q = (7/9, 1/3, 1/9), ×48, 252 cm⁻¹, 4.1 km/s, 0.23 ps, 1.6%. The modes nearest Γ also stand for the longer waves that the mesh misses, so their shares, and those of the lowest frequencies, depend on the mesh. The four-phonon rates are sampled at random, so the lifetime and share of a mode that is scattered mostly that way can be far off.", "It would be 65% higher without four-phonon scattering, the same with one isotope of each element, and the same by relaxation times, which treat every collision as resisting the flow. Tunnelling between modes gives 52% of it, or 0.46 W/(m K), which is left out of the shares of the heat above. Our own correction for the longest sound waves, which phono3py's mesh samples poorly, gives 3% of the conductivity. In grains of 100 nm, whose walls scatter every phonon, it is 0.88 W/(m K), or 99% as much. That includes 0.46 W/(m K) of tunnelling, which was calculated again with the walls' scattering added to the modes' widths. Of the heat in those grains, tunnelling aside, half is carried below 183 cm⁻¹ and nine tenths below 290, and the lowest three branches carry 26%. Tunnelling isn't calculated again for the mean values without four-phonon scattering and with one isotope of each element, but is held at 0.46 W/(m K).", "By the fitted force constants, the lowest optical mode at Γ is 39 cm⁻¹, with 100% of its kinetic energy on F; and the lowest mode of the waves that double the cell, at X, is 46 cm⁻¹, moving the atoms mostly across the wavevector, with 100% of its kinetic energy on F. Under 40 cm⁻¹ the fit can be off by tens of cm⁻¹, and can hide a weak instability. A mode can be low because its atoms are heavy, so these shares needn't show which atom is held most loosely.", "At 600 K its phonons are strongly damped. Heat then also shifts their frequencies, which is left out, and can change the value by a third or more.", "A separate calculation of its harmonic spectrum, by frozen waves, found no imaginary mode at its own wavevectors.", "The remaining notes are on the crystal's structure and ground state.", "The magnetic order is undecided, since the lowest states are too close to rank with confidence.", "The gap depends on the order: in r²SCAN+U and on the same k-points, another state, with opposed spins and no net moment, has a gap that is 0.22 eV wider."]}, "run_times": {"this_property": ["Drawing of randomly displaced supercells: 1 s on 4 vCPUs (AMD EPYC).", "r²SCAN+U single point, 40 runs (spin-polarised): from 5 s (50 atoms, 4 k-points) to 37 s (50 atoms, 9 k-points) on 16 vCPUs, summing to 11 min.", "r²SCAN+U single point, 16 runs (spin-polarised): from 20 s to 41 s (both of those: 40 atoms, 4 k-points) on 4 vCPUs (Intel Xeon), summing to 9.2 min.", "PBEsol+U single point, 2 runs (10 atoms, spin-polarised): 6 s (4×4×4 k-mesh) and 7 s (6×6×6 k-mesh) on 4 vCPUs (Intel Xeon).", "PBEsol+U relaxation (10 atoms, 4×4×4 k-mesh, spin-polarised, 5 steps): 10 s on 4 vCPUs (Intel Xeon).", "PBEsol+U single point with band energies, 2 runs (10 atoms, 6×6×6 k-mesh, spin-polarised): 10 s (bands at 12 k-points) and 19 s (bands at 32 k-points) on 4 vCPUs (Intel Xeon).", "PBEsol+U DFPT permittivity and Born charges with their ground state (10 atoms, 4×4×4 k-mesh, further k-points of its own for the field's response, spin-polarised): 40 s on 4 vCPUs (Intel Xeon).", "phono3py and FourPhonon, phonon Boltzmann transport with three-phonon scattering and randomly sampled four-phonon processes, after a fit of force constants to given forces (10 atoms, 729 three-phonon q-points): 54 s on 16 vCPUs (AMD EPYC).", "Together these used 3.8 vCPU-hours."]}}